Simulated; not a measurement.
{"formula": "Y2ZrCo9", "space_group": "R-3m", "property": "magnetocrystalline anisotropy and orbital moments", "method": {"name": "r²SCAN with spin–orbit coupling, in the projected form, by second variation, summed by tetrahedra, without the spins' canting", "program": "dft", "known_error": "On 20 ferromagnetic metals in our tests, given their measured structures and orders, it had the measured easy direction for 16 and the anisotropy constant within a factor of two for 10, but another order can reverse its sign. r²SCAN has no unique form for spins that can tilt. On 60 random magnets with small cells, in the DFT code but with smearing, older PAW data and coarser k-meshes, the spin–orbit part in its multicollinear form, which we trust less, differed from the projected form's by a median of 21%, and had the other sign for 6."}, "notes": ["The anisotropy field is 2K/M, the magnetic hardness is √(K/μ₀M²), and the bound on the energy product is for a coercivity as large as that field.", "The anisotropy is for 0 K, and includes the dipolar energy. We haven't tested the orbital moments against measurements.", "An element's sites are numbered as they come in the structure.", "The remaining notes are on the crystal's structure and ground state.", "r²SCAN puts the magnetic metals Cr, Fe and Co too low in energy beside many of their compounds, so one that has been made can seem unstable, most of all where that element is among its competing phases.", "r²SCAN can give a metal moments that are too large, or that the real one lacks, and can choose the wrong order."], "values": {"anisotropy_constant_MJ_per_m3": 1.62, "anisotropy_energy_meV_per_magnetic_atom": 0.19, "easy_axis": "c", "direction_is_clear_of_the_k_point_error": true, "anisotropy_field_T": 5.1, "magnetic_hardness_parameter": 1.78, "bound_on_the_energy_product_kJ_per_m3": 128, "spin_magnetisation_T": 0.8, "orbital_moments_μB": {"spins along c": {"Y": -0.016, "Zr": -0.033, "Co1": 0.093, "Co2": 0.113, "Co3": 0.092}, "spins along a": {"Y": -0.014, "Zr": -0.032, "Co1": 0.086, "Co2": 0.082, "Co3": 0.087}}}, "structure": {"cell": {"a": 4.92, "c": 24.335}, "sites": [["Y", "6c", 0, 0, 0.141], ["Zr", "3a", 0, 0, 0], ["Co", "3b", 0, 0, 0.5], ["Co", "6c", 0, 0, 0.3294], ["Co", "18h", 0.1714, 0.8286, 0.2535]], "relaxed_in": "r²SCAN", "starting_structure": "a calculated one from the Alexandria database"}, "ground_state": {"method": "r²SCAN", "program": "dft", "energy_above_hull_meV_per_atom": 87, "magnetic_order": "ferromagnetic"}, "notes_on_the_results": {"notes": ["Spin–orbit coupling is added to the collinear state by second variation. In r²SCAN the spin moments within atomic spheres are Y −0.29, Zr −0.50, Co1 1.53, Co2 1.74, Co3 1.67 μB. The magnetic atoms are taken to be those of Co1, Co2 and Co3.", "The easy axis is c. Spins at right angles to it, along a, cost 0.191 meV per magnetic atom more, so K = 1.62 MJ/m³, to within about 0.02 from the k-points and how they are summed.", "In meV per magnetic atom, the energy along a less that along c is made of +0.182 from spin–orbit coupling in second variation with smearing, +0.002 from removing the smearing and +0.007 from the dipolar fields between the atoms (without a sample's shape). Half the change in each element's spin–orbit energy is Y +0.004, Zr +0.010, Co +0.166. That splits what two elements cause together equally between them, and would add up to the first part if second order were exact.", "Orbital moments are means over a site's atoms, projected on orthogonalised (Löwdin) atomic orbitals, in second variation, and positive where parallel to the atom's spin.", "The dipolar part is summed over the spin density of the run without spin–orbit coupling. It leaves out each atom's field on itself, taking an atom to be all the points that lie nearest to it. With touching spheres as the atoms, it would be +0.008 meV per magnetic atom, in place of +0.007.", "In its projected form, r²SCAN sees the spin density only along the direction that is being tested, so a tilt of the spins away from that direction has no exchange field. Symmetry lets the spins cant when they lie along some of these directions. The projected form leaves out the energy of that canting, which can exceed the whole anisotropy, and reverse its sign.", "By the DFT code's own check, the state without spin–orbit coupling may be unstable. No lower one was sought, and it could have another anisotropy.", "The finest k-mesh has 2,048 points. The directions' energies are summed on it by tetrahedra, which have no smearing but converge more slowly with the k-mesh. The density, the spin and orbital moments and the elements' shares have a Gaussian smearing of 0.1 eV. The PAW data and the cutoff, of 561 eV, are the defaults of the DFT code."]}, "run_times": {"this_property": ["r²SCAN single point (12 atoms, 256 k-points, spin-polarised): 61 s on 4 vCPUs (Intel Xeon).", "NumPy and SciPy, dipolar sum over the spin density: 11 s on 4 vCPUs (Intel Xeon).", "r²SCAN single point with force-theorem magnetic anisotropy, continued from the converged state (12 atoms, 256 k-points, 2,048-point k-mesh for the non-self-consistent bands, spin-polarised): 8.5 min on 4 vCPUs (Intel Xeon).", "Together these used 39 vCPU-minutes."]}}